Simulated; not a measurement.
{"formula": "ZnAl2GeN4", "space_group": "I-42m", "property": "Raman spectrum", "method": {"name": "harmonic modes at Γ, from force constants, Born charges and Raman tensors by perturbation theory in r²SCAN, with Placzek's formula for a powder's areas at 532 nm and 300 K, off resonance", "program": "The DFT code, with our own scripts for the modes, their symmetries and their areas", "known_error": "In our tests on 40 insulators, half of 110 measured Raman lines were met within 1.4%, and nine in ten within 7%; the line of largest area was the one that is measured strongest in 8 of 10 crystals (whose spectra we took from memory), and no efficiency was set against a measured one."}, "notes": ["Strongest means of largest area. Widths aren't calculated, and a narrow line may stand taller.", "Only a few kinds of bond are examined in naming a mode's motion, so it may also stretch others.", "The remaining notes are on the crystal's structure and ground state.", "The gap in r²SCAN is typically 20 to 30% too narrow, by our tests."], "values": {"lines_allowed_by_symmetry": 14, "strongest_line_cm-1": 747, "strongest_line_percent_of_area": 48, "strongest_line_efficiency_1e-9_per_cm_per_sr": 93, "total_efficiency_1e-9_per_cm_per_sr": 200, "lines": [{"frequency_cm-1": 194, "symmetry": "B2", "area_percent_of_strongest": "<1", "kinetic_energy_and_motion": "Zn 66%, Ge 28%"}, {"frequency_cm-1": 220, "symmetry": "E", "area_percent_of_strongest": "<1", "kinetic_energy_and_motion": "Zn 67%, Al 19%"}, {"frequency_cm-1": 302, "symmetry": "E", "area_percent_of_strongest": 19, "kinetic_energy_and_motion": "Ge 55%, Al 32%"}, {"frequency_cm-1": 364, "symmetry": "B1", "area_percent_of_strongest": "<1", "kinetic_energy_and_motion": "Al 90%"}, {"frequency_cm-1": 449, "symmetry": "B2", "area_percent_of_strongest": 2, "kinetic_energy_and_motion": "Ge 37%, Al 32%, N 23%"}, {"frequency_cm-1": 450, "symmetry": "E", "area_percent_of_strongest": 1, "kinetic_energy_and_motion": "Al 66%, N 31%"}, {"frequency_cm-1": 553, "symmetry": "E", "area_percent_of_strongest": 12, "kinetic_energy_and_motion": "N 66%, Al 28%"}, {"frequency_cm-1": 585, "symmetry": "B2", "area_percent_of_strongest": "<1", "kinetic_energy_and_motion": "N 60%, Al 39%; stretches Al–N"}, {"frequency_cm-1": 606, "symmetry": "A1", "area_percent_of_strongest": 21, "kinetic_energy_and_motion": "N 100%"}, {"frequency_cm-1": 670, "symmetry": "E", "area_percent_of_strongest": 14, "kinetic_energy_and_motion": "N 71%, Al 27%; stretches Al–N"}, {"frequency_cm-1": 709, "symmetry": "E", "area_percent_of_strongest": 29, "kinetic_energy_and_motion": "N 90%; stretches Ge–N and Al–N"}, {"frequency_cm-1": 718, "symmetry": "B1", "area_percent_of_strongest": "<1", "kinetic_energy_and_motion": "N 90%; stretches Al–N"}, {"frequency_cm-1": 732, "symmetry": "B2", "area_percent_of_strongest": 11, "kinetic_energy_and_motion": "N 90%; stretches Ge–N"}, {"frequency_cm-1": 747, "symmetry": "A1", "area_percent_of_strongest": 100, "kinetic_energy_and_motion": "N 100%; stretches Ge–N"}], "optical_modes_by_where_symmetry_allows_them": {"Raman": "2A1 + 2B1", "Raman and infrared": "4B2 + 6E", "neither Raman nor infrared": "A2"}, "mean_electronic_permittivity": 4.86}, "structure": {"cell": {"a": 4.462, "c": 8.725}, "sites": [["Zn", "2a", 0, 0, 0], ["Al", "4d", 0, 0.5, 0.25], ["Ge", "2b", 0, 0, 0.5], ["N", "8i", 0.2334, 0.2334, 0.3693]], "relaxed_in": "r²SCAN", "starting_structure": "a calculated one from the Alexandria database"}, "ground_state": {"method": "r²SCAN", "program": "dft", "energy_above_hull_meV_per_atom": 9, "magnetic_order": "none"}, "notes_on_the_results": {"notes": ["In the vibration at 747 cm⁻¹, with the largest move of an atom taken as 0.1 Å, the first-order changes of length include +0.09 Å for Ge–N (1.86 Å long) and −0.05 Å for Al–N (1.89 Å long).", "Polar modes are given at their transverse frequencies, with only the Raman area that is scattered within about 15 cm⁻¹ of those. Their longitudinal and oblique waves scatter at other frequencies, up to 858 cm⁻¹, and are left out of the lines, the total and the shares.", "A separate calculation of its harmonic spectrum, by frozen waves, found no imaginary mode at its own wavevectors."]}, "run_times": {"this_property": ["r²SCAN DFPT Γ-point phonons, permittivity and Born charges with their ground state (8 atoms, 5×5×5 k-mesh, further k-points of its own for the field's response): 36 s on 4 vCPUs (Intel Xeon Platinum 8375C).", "r²SCAN DFPT Raman tensors and χ⁽²⁾ with their ground state (8 atoms, 4×4×4 k-mesh, 6×6×6 k-mesh for the density and further k-points of its own for the field's response): 21 s on 16 vCPUs (AMD EPYC).", "Together these used 8.0 vCPU-minutes."]}}